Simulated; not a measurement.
{"formula": "BaB2Se4", "space_group": "Cccm", "property": "point defect", "of": {"defect": "La on Ba's site"}, "method": {"name": "HSE06 supercell at one k-point, with the atoms held where r²SCAN+rVV10 left them after a search in PBEsol, and corrected for its size", "program": "VASP 6.6.1, with our DFT code for the band gap and the permittivities, and pydefect 0.10.1 for the correction"}, "notes": ["Charges from +1 to −1 were calculated, in a supercell of 56 atoms whose images lie 11.1 Å apart. There, at one mean-value k-point, away from Γ, VASP relaxed eleven defect structures with PBEsol, and then, with r²SCAN+rVV10, the best at each charge that the defect held. A relaxation stops, often at its first step in the second functional, once it is predicted to gain under 4 meV more in the first or 8 meV in the second, and that gain is counted. One that runs out of steps may have up to 50 meV left. The size correction (after Kumagai and Oba) uses a static permittivity of 7.5 to 9.9 by axis.", "Only the nearest neighbours are listed, so longer bonds may be left out.", "The remaining notes are on the crystal's structure and ground state.", "The crystal lies 16 meV per atom above another structure of this formula, one built by analogy with a form of BaB₂S₄, in space group Cc.", "The gap in r²SCAN+rVV10 is typically 20 to 30% too narrow, by our tests."], "caution": "Some of these results are doubtful; see the notes after them.", "values": {"host_band_gap_eV": 2.54, "stable_charges": [1, 0], "transition_levels": [{"charges": "+1/0", "above_valence_band_eV": 2.33, "below_conduction_band_eV": 0.21}]}, "structure": {"cell": {"a": 5.542, "b": 11.079, "c": 11.089}, "sites": [["Ba", "4a", 0, 0, 0.25], ["B", "8l", 0.0002, 0.2517, 0], ["Se", "8k", 0.25, 0.25, 0.1393], ["Se", "8l", 0.2495, 0.8894, 0]], "relaxed_in": "r²SCAN+rVV10", "starting_structure": "a calculated one, made by putting other elements into a structure from the Materials Project or the Crystallography Open Database and relaxing it with the learned potential PET-OMat"}, "ground_state": {"method": "r²SCAN+rVV10", "program": "our DFT code", "energy_above_hull_meV_per_atom": 16, "magnetic_order": "none"}, "notes_on_the_results": {"notes": ["VASP then ran HSE06 on three of the defect's structures and on the perfect cell, with the atoms held. Those are the states that were stable in r²SCAN or might become so, with any other spin that lay lowest in PBEsol but that neither of the two could hold, and the hybrid hasn't tested any other charge. The valence-band top is the perfect cell's highest level, moved by r²SCAN's step from its k-point to the true top, and the gap of 2.5 eV is HSE06's by our DFT code.", "As the Fermi level rises through the gap, the defect's charge goes from +1 to 0. (+1/0) lies 2.33 eV above the valence-band top and 0.21 eV below the conduction-band bottom. No negative state was found to be stable in the gap (though the crossing (0/−1) lies only 0.38 eV inside the conduction band).", "Counting from the valence-band top, the study from r²SCAN+rVV10's energies, in the same gap, has (+1/0) shallow, about 0.1 eV from the conduction-band bottom by a hydrogen-like model. Not all of that study's levels are settled.", "At a charge of +1, it has 8 Se at 3.19 to 3.21 Å and 4 B at 3.83 Å, where Ba had 8 Se at 3.33 Å and 4 B at 3.93 Å. At a charge of 0, with one unpaired electron and 52% of the atoms' spin on one La, it has 8 Se at 3.20 to 3.23 Å and 4 B at 3.83 to 3.87 Å, where Ba had 8 Se at 3.33 Å and 4 B at 3.93 Å.", "Where La has a partly filled d or f shell, its levels are less sure, since its structures and spins come from semilocal functionals, and a hybrid too can misplace such a shell. At a charge of −1 the extra electrons spread widely from each of the search's usual starting structures that settled in PBEsol, whose conduction band lies too low. So four distorted starting structures were relaxed again at a k-point where that band lies 0.54 eV higher. None gave a settled structure with those electrons localised in the gap. A DX centre isn't ruled out.", "HSE06 often makes so wide a gap too narrow, by a few tenths of an eV or, in the widest, by over 2 eV, so levels may lie further from one edge or both than is given, and one just inside the true gap may be missed."], "on_the_method": {"known_error": "Twenty donors' levels were 0.13 eV from measured ones on average, but the eight deeper than 0.1 eV were 0.3 off and the worst 1.2."}}, "run_times": {"this_property": ["Our DFT code, r²SCAN single point, 2 runs (14 atoms): 9 s (24 k-points) and 20 s (144 k-points) on 4 vCPUs (AMD EPYC).", "Our DFT code, r²SCAN single point with band energies (14 atoms, 24 k-points, bands at 56 k-points): 12 s on 16 vCPUs (AMD EPYC).", "Our DFT code, r²SCAN single point with band energies, 2 runs (14 atoms): 12 s (81 k-points, bands at 4 k-points) and 13 s (24 k-points, bands at 8 k-points) on 4 vCPUs.", "Our DFT code, HSE06 single point with band energies (14 atoms, 24 k-points, bands at 1 k-point): 96 s on 16 vCPUs (Intel Xeon).", "Our DFT code, r²SCAN DFPT Γ-point phonons, permittivity and Born charges with their ground state (14 atoms, 48 k-points, further k-points of its own for the field's response): 2.6 min on 16 vCPUs (Intel Xeon).", "pydefect, finite-size charge corrections, 16 runs: 2 to 3 s each on 4 vCPUs, summing to 37 s.", "Its runs, timed or not, include those on the perfect crystal, and the semilocal search for the defect's structures."]}}